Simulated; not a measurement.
{"material": "amorphous Si₆₁La₃₉ oxide", "nominal_atomic_percent": {"La": 13.9, "O": 64.35, "Si": 21.75}, "how_its_cells_were_made": "The learned potential PET-MAD-S 1.6 cooled 6 melts of about 101 atoms (starting temperature 3700 to 4300 K) at 81 to 96 K/ps, with its pressure corrected to DFT's, to 45% of their starting temperature, and then to 300 K in a few ps. VASP, in r²SCAN+rVV10 without spin, then relaxed each glass's atoms and volume at 0 K. Springs kept the hot anions from pairing. So fast a quench leaves more disorder than a real glass has, and the composition may really crystallise or unmix.", "cell": "Number 2 of 6. One cell's values scatter about the glass's.", "atoms_in_the_cell": {"La": 14, "O": 65, "Si": 22}, "structure": {"method": "A learned potential's quench, last relaxed in r²SCAN+rVV10 by our DFT code.", "cubic_cell_side_angstrom": 11.204, "positions_angstrom": {"La": [[7.31, 8.14, 5.89], [1.69, 2.29, 9.7], [5.04, 1.07, 11.17], [10.27, 0.8, 1.34], [6.04, 10.06, 2.53], [7.31, 9.0, 9.69], [3.93, 8.32, 11.13], [2.81, 9.69, 6.78], [5.4, 4.92, 10.62], [3.88, 7.12, 4.11], [8.85, 4.59, 3.02], [8.74, 1.01, 5.29], [4.48, 2.51, 3.87], [10.98, 7.58, 0.57]], "O": [[1.77, 2.16, 4.93], [5.55, 9.9, 0.29], [4.0, 3.15, 9.05], [3.41, 9.13, 2.43], [3.96, 8.95, 8.75], [1.47, 10.8, 1.58], [10.23, 5.3, 1.21], [8.41, 3.0, 1.04], [3.62, 3.25, 6.32], [10.82, 0.87, 3.73], [1.57, 5.21, 1.08], [10.73, 7.92, 5.93], [8.51, 7.32, 2.26], [6.22, 3.72, 4.87], [0.07, 4.57, 10.17], [2.09, 11.0, 4.0], [8.94, 10.58, 9.67], [8.58, 4.56, 10.04], [0.36, 2.77, 0.74], [9.25, 10.1, 6.13], [0.86, 6.45, 3.94], [6.15, 7.84, 7.87], [5.91, 2.4, 1.97], [0.32, 0.27, 10.63], [6.65, 2.84, 10.3], [3.98, 0.47, 2.33], [0.06, 9.63, 7.84], [10.51, 1.02, 8.14], [5.63, 1.94, 7.35], [5.91, 7.67, 2.63], [3.96, 6.17, 1.0], [6.94, 5.29, 1.74], [6.5, 10.76, 6.72], [6.08, 0.03, 9.27], [9.95, 6.85, 9.97], [8.32, 2.26, 3.33], [7.88, 5.38, 6.29], [10.16, 5.37, 5.25], [6.21, 0.6, 4.36], [7.65, 0.51, 1.42], [11.13, 3.98, 3.36], [0.56, 0.13, 6.02], [5.81, 6.32, 5.24], [1.28, 2.9, 7.57], [9.26, 3.09, 6.12], [1.57, 9.0, 10.94], [3.65, 3.59, 0.56], [1.88, 8.53, 4.87], [3.75, 7.43, 6.68], [9.99, 5.06, 7.9], [4.37, 6.51, 9.32], [5.3, 9.34, 4.93], [9.24, 1.97, 10.14], [8.03, 1.21, 7.91], [1.51, 4.62, 5.58], [10.67, 8.45, 3.38], [2.94, 0.2, 10.73], [4.03, 0.27, 5.88], [5.61, 4.55, 7.36], [3.41, 4.67, 3.09], [9.65, 9.47, 1.33], [1.88, 0.23, 8.26], [8.15, 9.52, 3.68], [6.69, 7.3, 0.09], [8.82, 8.23, 7.75]], "Si": [[9.95, 5.32, 9.49], [0.44, 7.9, 4.59], [1.97, 3.2, 6.2], [6.48, 0.71, 7.91], [0.96, 0.78, 4.59], [2.77, 10.61, 2.58], [4.55, 7.56, 8.09], [1.59, 10.62, 11.13], [5.43, 10.89, 5.45], [9.17, 0.79, 9.01], [10.02, 8.98, 6.98], [3.14, 4.83, 1.5], [6.94, 6.89, 1.65], [7.45, 1.99, 2.01], [6.32, 4.93, 5.91], [9.19, 8.79, 2.73], [0.38, 4.98, 4.48], [9.34, 4.63, 6.48], [0.44, 0.01, 7.64], [4.67, 3.22, 7.59], [8.18, 3.11, 10.61], [0.23, 4.36, 0.66]]}}, "density": {"method": "The volume that VASP's r²SCAN+rVV10 gave after the learned potential's quench.", "known_error": "It was 4% from the measured density (root mean square) in 45 oxide glasses and dense films.", "g_per_cm3": 4.25}, "thermal_conductivity": {"method": "Calculated by the harmonic theory of Allen and Feldman, in r²SCAN+rVV10 without spin, by our plane-wave PAW DFT code. That relaxed the cell's atoms again at its volume, to 0.003 eV/Å, and found its force constants by perturbation theory, at 500 eV and Γ. They were interpolated to 4×4×4 wavevectors, with the long-ranged forces of the Born charges. A mode's diffusivity sums its couplings to the others by the heat flux, and we gave that sum's delta function a Gaussian's standard deviation of 1.2 meV, which is four spacings of the lower half of the modes. The modes have Bose–Einstein statistics, and the structure is frozen at every temperature. Anharmonicity, the long free paths of sound waves, any electrons' heat and a film's interfaces are left out.", "known_error": "It usually reads low, and it failed its check on films. For about 55 bulk oxide glasses at room temperature, it gave a median 0.8 of the measured value, and 0.65 to 1.1 for eight in ten. About a quarter of those were measured as diffusivities, which we multiplied by our own heat capacities. For 19 oxide and nitride films the median was 0.8 too, but that range was 0.5 to 1.6, and it predicted the changes between one laboratory's films no better than assuming none. In–Zn and In–Ga–Zn oxides read 0.45 to 0.75, and no oxide of Hf or Zr could be checked. Other temperatures are nearly unchecked, and the cold values can be much lower still, as Si₃N₄'s was at 100 K.", "cautions": ["Some of these results are doubtful; see the notes after them."], "at_300_k_w_per_m_k": 0.682, "along_x_y_and_z_at_300_k_w_per_m_k": [0.685, 0.659, 0.703], "by_temperature_w_per_m_k": {"100 K": 0.383, "150 K": 0.502, "200 K": 0.583, "250 K": 0.64, "300 K": 0.682, "400 K": 0.739, "500 K": 0.774, "600 K": 0.797}, "notes_on_the_results": {"cautions": ["In this cell, some interpolated modes away from Γ are imaginary, and are left out."]}}, "dielectric_response": {"method": "Perturbation theory in r²SCAN+rVV10 by our DFT code, on a shifted 2×2×2 mesh, with the ions' part from the harmonic modes at Γ. One soft mode can dominate that part in a cell.", "known_error": "These weren't themselves checked against measurements. In 356 oxide cells both constants were a median 2% above those of a method in VASP, whose static constant erred by about 25% against measured oxides. That one was 1.6 to 1.8 times too high for five of nine films with much La or Zr, and only 0.4 to 0.6 of the four highest measured constants, those of Nb₂O₅, SrTa₂O₆, LaLuO₃ and a bismuth borate.", "electronic_dielectric_constant": 3.1, "static_dielectric_constant": 14.8, "mean_born_charges_e": {"La": 4.01, "O": -1.96, "Si": 3.23}}, "run_times": ["r²SCAN+rVV10 relaxation, perturbation theory with a field and Allen–Feldman sums in our DFT code (101 atoms): 554 s on 16 vCPUs (AMD EPYC)."]}